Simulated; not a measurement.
{"formula": "BaB2O4", "space_group": "R-3c", "property": "refractive index and optical absorption", "method": {"name": "r²SCAN by independent particles, moved to HSE06's gap, without excitons, local fields, phonons or spin–orbit coupling", "program": "dft", "known_error": "In our tests on 54 crystals with direct gaps over 1.2 eV, it missed the refractive index measured below the gap by 3% on average, while Abbe numbers were about a quarter too high, and absorption near the edge was often only half the measured."}, "notes": ["The onsets share the error of HSE06's gap. In our tests on 19 crystals other than halides to which it gave over 6 eV, HSE06 missed the measured gap, mostly an edge of absorption, by 0.65 eV on average, and was usually too narrow.", "The remaining notes are on the crystal's structure and ground state.", "The gap in r²SCAN is typically 20 to 30% too narrow, by our tests."], "values": {"refractive_index_at_long_wavelengths": 1.61, "electronic_permittivity": 2.61, "refractive_index_at_589_nm": 1.63, "refractive_index_at_589_nm_by_polarisation": {"across c": 1.65, "along c": 1.57}, "birefringence_at_long_wavelengths": 0.076, "birefringence_at_589_nm": 0.078, "abbe_number": 67, "onset_of_direct_absorption_at_1_per_μm_eV": 6.85, "onset_above_band_gap_eV": 0.66, "onset_of_direct_absorption_at_10_per_μm_eV": 8.23, "direct_absorption_at_589_nm_per_μm": 0, "efficiency_of_an_ideal_solar_cell_0.5_μm_thick_by_direct_absorption_percent": 0.0}, "measured": ["The measured refractive index is 1.53, for light polarised along c, by grain immersion in white light, on a powder (Swanson et al., NBS Monograph 25, Section 4, 1966).", "An index that is measured with visible or near-infrared light lies above its long-wavelength limit, and the more so the nearer the light is to the gap.", "Measured: refractive index 1.658 (powder, at 589 nm, in the basal plane, grain immersion in white light).", "Measured: refractive index 1.673 (α, single crystal, at 589.3 nm, in the basal plane).", "Measured: refractive index 1.5534 (α, single crystal, at 532 nm, along c).", "Measured: refractive index 1.6749 (α, at 532 nm, in the basal plane).", "Measured: refractive index 1.6776 (α, single crystal, at 533 nm, in the basal plane).", "Measured: size of the birefringence 0.15 (α, single crystal, at 266 nm)."], "structure": {"cell": {"a": 7.247, "c": 39.43}, "sites": [["Ba", "6a", 0, 0, 0.25], ["Ba", "12c", 0, 0, 0.1506], ["B", "36f", 0.0346, 0.2115, 0.4621], ["O", "36f", 0.0099, 0.2705, 0.7974], ["O", "36f", 0.0332, 0.205, 0.5388]], "relaxed_in": "r²SCAN", "starting_structure": "a measured one from the Crystallography Open Database"}, "ground_state": {"method": "r²SCAN", "program": "dft", "energy_above_hull_meV_per_atom": 0, "magnetic_order": "none"}, "notes_on_the_results": {"notes": ["Every transition is moved up by 1.12 eV, which makes the least direct gap 6.28 eV, as in HSE06. The band gap in HSE06 is 6.19 eV, and without phonons nothing is absorbed between the two.", "The transition across r²SCAN's least direct gap, at Γ, is forbidden or nearly so: its Kane energy 2|p|²/m is under 0.01 eV. The first transition at that point whose mean Kane energy is 1 eV or more lies 0.57 eV higher.", "Direct absorption that is under 1 per μm, but can still matter in a thick piece, begins at the least direct gap of 6.28 eV.", "The polarisations' onsets lie close together: their spread, from where one reaches 1 per μm to where all do, is 0.03 eV.", "Up to 13 eV, the mean ε₂, smoothed, has peaks of 3.0 at 9.3 eV and 3.4 at 11.3 eV."]}, "run_times": {"this_property": ["HSE06 single point with band energies (42 atoms, 16 k-points, bands at 1 k-point): 79 s on 16 vCPUs (AMD EPYC).", "r²SCAN single point with independent-particle optics, 2 runs (42 atoms, 32 k-points): 27 s (1 k-point for the optics, 110 empty bands) and 19 min (157 empty bands) on 4 vCPUs (AMD EPYC).", "Together these used 98 vCPU-minutes."]}}